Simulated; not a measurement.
{"material": "amorphous SiO₂/largely crystalline HfO₂ with an oxide layer of 75% Lu and 25% Sc", "family": "dipole layers between amorphous silica and largely crystalline hafnia", "design": {"dopant": "Sc", "codopant": "Lu", "share": 75}, "added_cations_1e14_per_cm2": {"Lu": 5.44, "Sc": 1.81}, "method": "Learned potentials made this structure. NEP89 quenched the two films, and PET-MAD relaxed them, and then, with every mass set to 25 u, melted the middle of the stack at 5000 K, held it at 3200 K for 4.5 ps, cooled it to 1400 K in 9 ps and then to 100 K, and relaxed it. r²SCAN at 500 eV (PAW, Γ point, dipole correction) then relaxed it for up to 12 steps, towards 0.12 eV/Å. Atoms tagged 0 stayed where the potentials put them, and those tagged 2 moved as one body. The undoped stacks' and crystalline oxides' values were calculated beforehand in the DFT code, with the same PAW files. A threshold shift is the vacuum step of a blank, which is the same stack with a layer of HfO₂, less this stack's.", "check_against_measurements": "This method missed its check: for six elements, differences between mean shifts were 0.32 V off, where 0.25 was allowed and predicting no change gives 0.44. That supports a large change's direction, and not its size. The other quantities are unchecked. No measured shift was compared for Lu. Measured with Sc alone, in other stacks: −0.05 V for a whole film of its oxide, with fixed charge taken out (Adachi et al., ECS Transactions 11(4), 157, 2007).", "limits": "There is no silicon channel, gate metal or fixed charge, and the layer was put at the interface by hand. The potentials have no explicit long-range electrostatics. PET-MAD's energies favour large dipoles more than r²SCAN's do, so it probably exaggerates differences between layers. The slab's free faces can set its gap. The melt's height is fixed by an assumed volume for each oxide, which the added thickness mostly repeats.", "note": "This is one small glass. Its step scatters from glass to glass by 0.6 to 1.2 V, depending on the layer, so only the mean of many is a prediction. A state's shares are as the DFT code divides it among the atoms, and another division would give other shares.", "zero_of_the_shifts": "The blank only adds HfO₂ to HfO₂, which should shift nothing, yet its vacuum step lies 0.26 ± 0.05 V from that of the stack with no layer, for an unknown cause. So the zero of these shifts is unsure by about that much, and those from the blank were mostly more negative than the measured ones. This layer's mean shift is negative from the blank and positive from the stack with no layer, so the calculation doesn't show which way it moves a threshold.", "threshold_shift_of_all_cells_V": {"mean": -0.256, "standard_error": 0.078, "cells": 124, "mean_from_the_stack_with_no_layer": 0.012}, "r2SCAN": {"vacuum_step_hafnia_less_silica_eV": -1.251, "slab_gap_eV": 4.412, "highest_filled_state_shares": {"O": 0.86, "Si": 0.01, "Hf": 0.02, "Lu": 0.1, "Sc": 0.01}, "lowest_empty_state_shares": {"O": 0.4, "Si": 0.0, "Hf": 0.6, "Lu": 0.0, "Sc": 0.0}, "threshold_shift_V": -0.166, "largest_force_left_eV_per_angstrom": 0.119, "dopants": {"Lu": {"effective_coordination_number": 5.47, "oxygen_bond_angstrom": 2.22, "share_of_its_oxygens_on_Si": 0.37, "share_of_its_oxygens_on_Hf": 0.67}, "Sc": {"effective_coordination_number": 5.41, "oxygen_bond_angstrom": 2.102, "share_of_its_oxygens_on_Si": 0.45, "share_of_its_oxygens_on_Hf": 0.55}}, "Si_O_Si_bridges": 41, "oxygens_on_one_Si": 14, "O_O_bonds": 0}, "structure_from_the_learned_potentials": {"cell_angstrom": [10.5, 10.5, 29.0], "elements": "O O O O O O Si O O O O O Si Si O O Si O O Si O O Si Si O O O Si O Si Si O O O O O Si O O O Si O O Si Si Si O Si Si Si Si Si O O Si Si O O O O O Si O O Si O O O O O O O Hf O Hf Hf O Hf Hf Hf O Hf O O O O O O O Hf Hf O Hf Hf O O O O Hf O O O Hf O O O O Hf O O O O O Hf O O O Hf Hf Hf O Hf O O O Hf Hf O O O O O O O O O O Hf Hf O O O Hf O O Lu Lu Lu O O O Lu O O O O Sc Sc O O O Lu Lu O", "tags": "11011101000011110100001111110101011001101010001011111001111110011000000121112121222212212121211121221121211211122111211112222122112212222121112211111111111111111111", "positions_angstrom": [[9.098, 3.91, 11.199], [4.572, 9.307, 12.956], [5.738, 10.232, 6.307], [7.713, 5.543, 12.68], [0.98, 6.045, 15.943], [4.648, 2.1, 10.13], [6.43, 6.566, 7.536], [4.354, 2.537, 12.739], [1.25, 0.537, 7.42], [0.655, 1.933, 5.3], [3.642, 8.702, 6.745], [6.142, 5.999, 9.057], [4.939, 6.449, 14.798], [5.237, 7.0, 10.042], [10.071, 1.303, 9.077], [5.306, 6.141, 11.449], [0.728, 7.141, 7.936], [2.184, 1.807, 9.524], [9.621, 7.134, 5.39], [8.644, 1.46, 8.275], [10.139, 5.967, 7.694], [3.02, 0.403, 5.627], [3.144, 2.654, 13.81], [1.205, 0.63, 14.603], [3.419, 6.961, 14.665], [8.687, 1.512, 12.006], [10.378, 8.757, 11.634], [3.474, 3.149, 16.679], [0.461, 9.756, 5.195], [6.195, 5.952, 12.801], [0.999, 1.764, 8.457], [3.817, 2.318, 15.314], [2.16, 6.698, 7.284], [0.918, 7.406, 9.526], [6.636, 3.047, 11.586], [4.944, 6.432, 6.821], [1.363, 0.512, 5.804], [7.851, 2.318, 9.418], [10.426, 7.805, 14.109], [7.773, 0.113, 8.049], [3.592, 1.016, 9.577], [8.379, 9.39, 5.878], [10.202, 4.912, 13.516], [7.14, 9.61, 6.935], [4.124, 10.233, 6.685], [3.674, 7.267, 7.456], [5.865, 0.481, 11.739], [10.28, 2.947, 6.285], [0.503, 7.325, 11.095], [9.853, 8.972, 13.152], [4.831, 9.69, 11.424], [8.137, 2.628, 11.011], [3.513, 2.087, 17.993], [0.056, 8.493, 7.341], [9.87, 8.713, 5.888], [5.369, 2.077, 11.581], [0.056, 10.365, 13.706], [1.688, 6.792, 12.041], [5.466, 9.204, 15.645], [1.838, 10.113, 15.714], [8.254, 9.381, 13.37], [9.252, 5.818, 6.338], [8.962, 2.128, 6.823], [5.614, 8.515, 10.594], [9.242, 5.151, 12.22], [9.746, 4.379, 5.694], [3.961, 7.389, 9.051], [6.796, 8.162, 7.599], [7.65, 5.815, 6.743], [4.055, 0.388, 8.178], [0.745, 3.134, 7.6], [3.552, 10.27, 10.626], [5.164, 6.651, 22.275], [1.705, 6.945, 20.14], [5.183, 0.383, 18.589], [8.68, 5.712, 18.382], [5.163, 2.767, 23.748], [6.883, 8.35, 19.785], [3.413, 4.063, 23.378], [1.615, 0.389, 18.442], [1.664, 2.767, 23.751], [6.915, 9.314, 23.376], [10.414, 0.284, 21.99], [6.913, 2.813, 21.794], [5.388, 6.604, 16.341], [5.166, 8.019, 23.746], [5.163, 10.459, 23.8], [8.669, 4.187, 19.87], [3.412, 2.812, 21.794], [1.576, 5.598, 17.955], [3.414, 9.313, 23.376], [8.688, 9.366, 19.738], [6.911, 4.063, 23.378], [10.327, 3.01, 19.58], [3.479, 9.928, 17.996], [10.168, 4.37, 17.789], [3.414, 0.285, 21.987], [8.457, 3.115, 15.268], [8.662, 6.649, 22.276], [10.417, 8.064, 21.79], [2.83, 7.41, 17.769], [8.596, 1.64, 20.054], [10.414, 9.311, 23.377], [1.777, 1.68, 20.062], [3.415, 5.536, 21.989], [6.713, 1.062, 14.605], [6.903, 6.96, 18.345], [1.663, 6.649, 22.274], [5.352, 5.076, 13.954], [7.085, 4.369, 17.908], [5.08, 9.442, 20.006], [8.664, 8.018, 23.747], [8.663, 10.46, 23.805], [7.016, 2.985, 19.615], [5.31, 4.113, 19.813], [10.44, 6.91, 18.251], [10.414, 2.811, 21.796], [6.294, 9.742, 13.93], [10.472, 8.287, 19.723], [3.33, 3.311, 19.774], [8.549, 9.408, 16.264], [5.165, 1.4, 22.276], [3.415, 8.062, 21.792], [1.663, 5.209, 23.802], [5.163, 5.209, 23.803], [5.352, 5.502, 18.266], [1.663, 1.399, 22.278], [8.665, 2.768, 23.751], [3.422, 5.021, 18.603], [6.732, 1.706, 17.877], [8.66, 5.209, 23.804], [6.912, 5.535, 21.989], [0.163, 9.508, 17.974], [6.917, 8.064, 21.791], [1.663, 8.018, 23.745], [6.916, 0.287, 21.988], [1.664, 10.458, 23.804], [3.33, 8.205, 19.644], [10.412, 4.063, 23.38], [1.71, 9.515, 19.924], [5.024, 6.896, 19.995], [8.69, 6.888, 20.148], [8.666, 1.4, 22.279], [10.411, 5.535, 21.99], [6.68, 9.579, 18.106], [3.402, 8.671, 16.103], [10.454, 3.933, 15.588], [8.718, 0.196, 18.071], [4.833, 4.034, 16.754], [2.03, 3.83, 16.733], [1.467, 4.191, 19.678], [10.185, 7.927, 16.24], [5.193, 1.638, 20.127], [0.269, 1.818, 15.182], [6.074, 7.301, 13.827], [2.267, 1.293, 13.58], [7.056, 8.078, 16.588], [1.559, 6.012, 13.843], [9.724, 6.337, 11.252], [2.339, 4.038, 13.878], [10.488, 1.602, 18.125], [6.559, 2.842, 15.993], [8.816, 1.318, 14.035], [8.528, 6.637, 16.471]]}, "structure_after_r2SCAN": {"cell_angstrom": [10.5, 10.5, 29.0], "elements": "O O O O O O Si O O O O O Si Si O O Si O O Si O O Si Si O O O Si O Si Si O O O O O Si O O O Si O O Si Si Si O Si Si Si Si Si O O Si Si O O O O O Si O O Si O O O O O O O Hf O Hf Hf O Hf Hf Hf O Hf O O O O O O O Hf Hf O Hf Hf O O O O Hf O O O Hf O O O O Hf O O O O O Hf O O O Hf Hf Hf O Hf O O O Hf Hf O O O O O O O O O O Hf Hf O O O Hf O O Lu Lu Lu O O O Lu O O O O Sc Sc O O O Lu Lu O", "tags": "11011101000011110100001111110101011001101010001011111001111110011000000121112121222212212121211121221121211211122111211112222122112212222121112211111111111111111111", "positions_angstrom": [[9.049, 3.873, 11.07], [4.472, 9.219, 12.894], [5.738, 10.232, 6.307], [7.704, 5.575, 12.514], [0.866, 5.94, 15.728], [4.664, 2.074, 10.08], [6.43, 6.566, 7.536], [4.292, 2.492, 12.651], [1.25, 0.537, 7.42], [0.655, 1.933, 5.3], [3.642, 8.702, 6.745], [6.142, 5.999, 9.057], [4.842, 6.286, 14.652], [5.227, 6.993, 10.022], [10.065, 1.321, 9.08], [5.236, 6.113, 11.406], [0.728, 7.141, 7.936], [2.182, 1.823, 9.518], [9.621, 7.134, 5.39], [8.644, 1.46, 8.275], [10.139, 5.967, 7.694], [3.02, 0.403, 5.627], [3.002, 2.524, 13.621], [1.113, 0.527, 14.351], [3.336, 6.789, 14.464], [8.662, 1.453, 11.88], [10.253, 8.72, 11.458], [3.307, 2.982, 16.472], [0.461, 9.756, 5.195], [6.18, 5.892, 12.706], [0.999, 1.764, 8.457], [3.576, 2.108, 15.129], [2.16, 6.698, 7.284], [0.98, 7.431, 9.489], [6.614, 3.0, 11.58], [4.944, 6.432, 6.821], [1.363, 0.512, 5.804], [7.787, 2.323, 9.353], [10.203, 7.696, 13.887], [7.773, 0.113, 8.049], [3.575, 1.01, 9.562], [8.379, 9.39, 5.878], [10.147, 4.842, 13.355], [7.14, 9.61, 6.935], [4.124, 10.233, 6.685], [3.674, 7.267, 7.456], [5.798, 0.43, 11.732], [10.28, 2.947, 6.285], [0.482, 7.318, 11.017], [9.685, 8.902, 12.959], [4.766, 9.648, 11.382], [8.092, 2.596, 10.939], [3.357, 1.918, 17.77], [0.056, 8.493, 7.341], [9.87, 8.713, 5.888], [5.347, 2.03, 11.541], [-0.079, 10.261, 13.533], [1.665, 6.835, 11.979], [5.304, 9.1, 15.532], [1.748, 10.02, 15.456], [8.104, 9.336, 13.149], [9.252, 5.818, 6.338], [8.962, 2.128, 6.823], [5.609, 8.502, 10.574], [9.216, 5.122, 12.062], [9.746, 4.379, 5.694], [3.961, 7.389, 9.051], [6.796, 8.162, 7.599], [7.65, 5.815, 6.743], [4.055, 0.388, 8.178], [0.745, 3.134, 7.6], [3.501, 10.254, 10.592], [4.997, 6.42, 22.018], [1.547, 6.732, 19.873], [5.028, 0.19, 18.323], [8.521, 5.525, 18.158], [4.996, 2.536, 23.492], [6.734, 8.176, 19.552], [3.246, 3.832, 23.122], [1.449, 0.198, 18.189], [1.497, 2.536, 23.494], [6.748, 9.083, 23.119], [10.247, 0.053, 21.733], [6.746, 2.582, 21.537], [5.231, 6.446, 16.197], [4.999, 7.788, 23.49], [4.996, 10.228, 23.544], [8.504, 3.985, 19.633], [3.244, 2.581, 21.537], [1.436, 5.445, 17.774], [3.246, 9.082, 23.119], [8.55, 9.166, 19.483], [6.744, 3.832, 23.122], [10.168, 2.818, 19.328], [3.307, 9.757, 17.759], [10.024, 4.207, 17.571], [3.246, 0.054, 21.73], [8.378, 3.021, 15.097], [8.494, 6.418, 22.02], [10.25, 7.833, 21.533], [2.706, 7.237, 17.539], [8.43, 1.429, 19.798], [10.247, 9.08, 23.121], [1.608, 1.476, 19.811], [3.248, 5.305, 21.732], [6.608, 0.995, 14.5], [6.748, 6.778, 18.142], [1.496, 6.418, 22.017], [5.353, 4.947, 13.816], [6.924, 4.195, 17.671], [4.911, 9.245, 19.742], [8.497, 7.787, 23.49], [8.496, 10.229, 23.549], [6.854, 2.782, 19.375], [5.156, 3.904, 19.584], [10.27, 6.734, 18.015], [10.247, 2.58, 21.54], [6.199, 9.677, 13.853], [10.316, 8.103, 19.476], [3.166, 3.116, 19.542], [8.334, 9.251, 15.972], [4.998, 1.169, 22.019], [3.248, 7.831, 21.535], [1.496, 4.978, 23.545], [4.996, 4.978, 23.546], [5.181, 5.323, 18.075], [1.496, 1.168, 22.021], [8.498, 2.538, 23.494], [3.264, 4.846, 18.42], [6.583, 1.534, 17.639], [8.493, 4.978, 23.548], [6.745, 5.304, 21.732], [0.005, 9.323, 17.69], [6.75, 7.833, 21.534], [1.496, 7.787, 23.488], [6.749, 0.056, 21.731], [1.497, 10.228, 23.547], [3.174, 8.024, 19.403], [10.245, 3.832, 23.123], [1.537, 9.317, 19.675], [4.858, 6.693, 19.769], [8.535, 6.685, 19.912], [8.498, 1.17, 22.022], [10.244, 5.304, 21.734], [6.552, 9.41, 17.895], [3.252, 8.535, 15.868], [10.368, 3.827, 15.376], [8.553, 0.021, 17.826], [4.652, 3.885, 16.518], [1.882, 3.697, 16.545], [1.302, 3.994, 19.461], [10.001, 7.754, 16.002], [5.037, 1.416, 19.875], [0.213, 1.727, 14.954], [6.014, 7.2, 13.779], [2.134, 1.182, 13.271], [6.882, 7.892, 16.386], [1.508, 5.886, 13.683], [9.757, 6.263, 11.08], [2.227, 3.919, 13.702], [10.325, 1.421, 17.872], [6.463, 2.777, 15.813], [8.722, 1.216, 13.906], [8.354, 6.458, 16.253]]}, "run_times": ["melt and quench of 2 cells with the learned potential PET-MAD, 64 runs (164 atoms): 2,024 to 5,140 s each on 4 vCPUs (AMD EPYC, Intel Xeon).", "r²SCAN relaxation, 128 runs (164 atoms): 130 to 1,020 s each on 16 vCPUs (AMD EPYC, Intel Xeon).", "HSE06 single point, 4 runs (164 atoms): 425 to 596 s each on 16 vCPUs (AMD EPYC)."]}